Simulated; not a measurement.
{"formula": "ZnMnIrO6", "space_group": "P-31c", "property": "band gap", "method": {"name": "HSE06, without phonons or spin–orbit coupling", "program": "dft", "known_error": "In our tests on 44 magnetic insulators of 3d metals, HSE06 missed the measured gap, mostly an edge of absorption, by 0.7 eV on average, and was usually too wide."}, "notes": ["Whether the gap is direct is judged in the zone of the magnetic cell, which is twice as large as the crystal's primitive cell and folds its bands.", "HSE06 with spin–orbit coupling isn't set up here for magnets.", "Spin–orbit coupling, which is left out, may change this gap.", "An atomic sphere holds only a third to three quarters of a 4d or 5d ion's spin.", "The remaining notes are on the crystal's structure and ground state.", "r²SCAN+U can choose the wrong magnetic order, or give one to a crystal that really has none."], "caution": "Some of these results are doubtful; see the notes after them.", "structure": {"cell": {"a": 4.955, "c": 8.821}, "sites": [["Zn", "2b", 0, 0, 0], ["Mn", "2c", "1/3", "2/3", 0.25], ["Ir", "2d", "2/3", "1/3", 0.25], ["O", "12i", 0.0053, 0.3554, 0.1331]], "relaxed_in": "r²SCAN+U (U = 1.7 eV on Mn)", "starting_structure": "a calculated one from the Alexandria database"}, "values": {"band_gap_eV": 1.61, "gap_type": "indirect", "least_direct_gap_eV": 1.72, "band_gap_with_spin_orbit_eV": null, "sizes_of_the_largest_moments_within_atomic_spheres_μB": {"Mn": 2.58, "Ir": 1.14, "O": 0.18}}, "ground_state": {"method": "r²SCAN+U", "program": "dft", "energy_above_hull_meV_per_atom": 63, "band_gap_eV": 0.54, "magnetic_order": "antiferromagnetic", "kind_of_order_is_decided_in_this_method": false}, "notes_on_the_results": {"notes": ["HSE06 can hold up moments and open a false gap in a compound of a 4d or 5d metal that is really a metal, as many ruthenates and molybdates are.", "The remaining notes are on the crystal's structure and ground state.", "The magnetic order is undecided, since the states that were compared may fill their orbitals differently.", "The ground state leaves out spin–orbit coupling, which is strong on Ir, and can change or remove the moments, and with them the order and any gap.", "A further run with spin–orbit coupling ended with markedly other moments than the ground state's, which may or may not be the coupling's doing."]}, "run_times": {"this_property": ["HSE06 single point with band energies (36 atoms, 24 k-points, bands at 9 k-points, spin-polarised): 2.3 min on 16 vCPUs (AMD EPYC)."]}}